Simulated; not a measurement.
{"material": "amorphous Al₇₉B₂₁ oxide", "family": "silicate glasses and oxynitrides", "design": {"base": "Al", "second": "B", "second_percent": 21, "third": null, "third_percent": 0, "fourth": null, "fourth_percent": 0, "nitrogen": 0}, "nominal_atomic_percent": {"Al": 31.6, "B": 8.4, "O": 60.0}, "method": "One cell of this glass, which learned potentials quenched from the melt and DFT then relaxed. One cell's values scatter about the glass's. Springs kept the hot anions from pairing. So fast a quench leaves more disorder than a real glass has, and the composition may really crystallise or unmix. VASP then calculated the cells in r²SCAN+rVV10 at one k-point, without spin. A learned potential proposes how the ions follow a strain or a field, and directions in which it slides are pinned. That can leave one cell's modulus a fifth too high. The moduli are Voigt's averages, an upper bound. Neighbours are counted within 1.32 times the cation's usual distance to its three nearest anions, and their means are over the cations. The mean bond length averages each kind of bond's median. The formation energy is from the elements' crystals and molecules, with no correction. The electrons' responses are plain r²SCAN's. The spectrum is of independent electrons on a finer mesh, with the empty bands raised by HSE06's shift. Tauc's line is fitted where α is 30,000 to 200,000 per cm, and no gap is given where it ends well below the cells' lowest transitions. The index is at 633 nm, from ε∞ in a finite field, with that spectrum's dispersion.", "check_against_measurements": {"summary": "Against measurements on dense films and bulk glasses of oxides and oxynitrides, this method's mean error, and its root-mean-square error in a change, were: density 1% low and 5% (45 cases); Young's modulus 18% low and 21% (29 cases); index 1% high and 3% (34 cases); dielectric constant κ 3% low and 37% (76 cases); Tauc gap 13% low and 23% (31 cases, and 1 with no value). Over amorphous materials of all sorts, they were 1% high and 2% for 50 bond lengths, and 1% high and 13% for 53 coordination numbers. No formation energy or thermal conductivity was compared.", "properties": {"density": {"bar": "met", "least_change_taken_as_resolved": "12%"}, "Young's modulus": {"bar": "missed, with an error in a change of 21% (23% among films), against a bar of 11% and 64% for predicting no change", "least_change_taken_as_resolved": "26%"}, "refractive index": {"bar": "missed, with an error in a change of 4.1% among films, against a bar of 3.5% and 19% for predicting no change", "least_change_taken_as_resolved": "7%"}, "dielectric constant κ": {"bar": "missed, with an error in a change of 37% (45% among films), against a bar of 15% and 90% for predicting no change", "least_change_taken_as_resolved": "45%"}, "Tauc gap": {"bar": "missed, with an error in a change of 23%, against a bar of 9% and 39% for predicting no change", "least_change_taken_as_resolved": "26%"}, "mean bond length": {"bar": "missed, with an error in a change of 2.7% among films, against a bar of 2% and 22% for predicting no change", "least_change_taken_as_resolved": "4%"}, "mean coordination number": {"bar": "missed, with an error in a change of 13% (15% among films), against a bar of 10% and 69% for predicting no change", "least_change_taken_as_resolved": "17%"}}}, "atoms_in_the_cell": {"Al": 32, "B": 8, "O": 60}, "density_g_per_cm3": 2.941, "youngs_modulus_gpa": 139.155, "mean_coordination": 4.325, "mean_bond_length_angstrom": 1.748, "formation_energy_ev_per_atom": -3.086, "static_dielectric_constant": 7.433, "refractive_index": 1.639, "tauc_gap_ev": 6.01, "bulk_modulus_gpa": 94.989, "shear_modulus_gpa": 55.403, "electronic_dielectric_constant": 2.65, "hse06_gap_between_levels_at_gamma_ev": 5.475, "failures": [], "structure_from_the_learned_potential": {"cubic_cell_side_angstrom": 10.251, "positions_angstrom": {"Al": [[5.208, 5.799, 2.913], [3.036, 2.412, 6.597], [7.79, 1.133, 5.343], [5.954, 7.646, 8.022], [3.311, 2.067, 3.987], [9.509, 1.245, 8.574], [6.723, 10.241, 9.588], [8.017, 6.162, 6.169], [0.301, 4.27, 7.352], [2.591, 8.249, 10.167], [4.512, 2.275, 9.004], [1.78, 8.191, 4.159], [8.958, 8.665, 9.79], [5.703, 8.106, 0.826], [7.6, 5.892, 9.406], [7.8, 7.096, 3.015], [1.219, 9.809, 8.367], [4.24, 9.692, 7.431], [5.065, 4.562, 5.333], [3.724, 0.476, 1.254], [0.726, 0.391, 0.989], [6.01, 0.392, 2.757], [3.658, 6.949, 5.731], [0.556, 0.688, 5.397], [4.492, 5.676, 10.134], [10.021, 2.603, 3.288], [6.871, 3.028, 3.107], [4.378, 3.328, 1.304], [9.023, 8.553, 4.911], [6.902, 3.098, 0.006], [7.715, 3.688, 6.949], [0.305, 6.442, 9.268]], "B": [[3.65, 4.806, 7.784], [4.624, 9.339, 4.667], [9.083, 3.569, 9.12], [0.708, 6.854, 6.419], [8.387, 4.733, 1.919], [1.558, 6.396, 1.707], [1.881, 4.092, 2.74], [8.613, 9.607, 2.049]], "O": [[3.68, 1.136, 7.799], [1.814, 7.083, 5.624], [5.19, 3.88, 9.948], [4.591, 7.807, 6.943], [8.401, 10.189, 8.93], [6.063, 4.436, 3.675], [2.301, 9.703, 0.984], [9.75, 7.315, 6.047], [0.713, 0.817, 9.546], [5.603, 9.244, 3.744], [0.855, 6.093, 7.555], [3.312, 5.536, 8.868], [6.024, 2.569, 1.653], [6.24, 7.046, 2.195], [5.276, 9.892, 1.054], [9.487, 1.715, 4.726], [0.592, 1.494, 2.256], [2.799, 9.046, 8.543], [7.735, 7.118, 4.739], [8.965, 6.85, 9.926], [4.396, 6.049, 4.399], [0.509, 9.323, 4.576], [8.545, 3.484, 2.634], [8.211, 9.789, 5.711], [8.86, 5.849, 2.459], [0.359, 0.437, 7.133], [1.638, 3.391, 6.853], [4.065, 7.502, 0.456], [10.103, 4.597, 9.202], [3.471, 8.485, 4.541], [7.513, 6.916, 7.708], [9.629, 9.465, 1.087], [3.037, 3.293, 2.668], [0.331, 8.393, 8.96], [1.709, 5.051, 1.775], [4.148, 0.987, 2.886], [4.374, 5.128, 1.567], [9.434, 2.851, 7.864], [1.47, 6.881, 0.367], [6.582, 4.893, 6.226], [5.944, 6.566, 9.552], [6.169, 1.649, 9.39], [4.011, 3.481, 7.811], [8.649, 8.637, 3.047], [8.717, 2.554, 10.036], [7.235, 8.664, 0.15], [4.153, 3.005, 5.217], [3.637, 1.967, 0.331], [9.082, 4.75, 6.39], [2.186, 1.365, 5.152], [7.668, 0.279, 1.972], [7.216, 2.124, 6.596], [4.634, 10.132, 5.752], [7.573, 4.715, 0.818], [0.958, 3.817, 3.659], [1.574, 7.27, 2.72], [7.673, 4.223, 8.717], [6.729, 1.558, 3.982], [5.667, 9.343, 8.485], [3.831, 5.349, 6.55]]}}, "structure_relaxed_by_dft": {"cubic_cell_side_angstrom": 10.255, "positions_angstrom": {"Al": [[5.199, 5.806, 2.912], [3.054, 2.413, 6.606], [7.784, 1.128, 5.353], [5.949, 7.64, 8.025], [3.315, 2.069, 3.991], [9.51, 1.254, 8.598], [6.727, 10.24, 9.585], [8.026, 6.169, 6.168], [0.31, 4.271, 7.356], [2.601, 8.252, 10.169], [4.521, 2.278, 9.007], [1.779, 8.201, 4.153], [8.959, 8.664, 9.789], [5.705, 8.117, 0.839], [7.598, 5.89, 9.41], [7.806, 7.097, 3.011], [1.216, 9.81, 8.369], [4.247, 9.692, 7.43], [5.068, 4.57, 5.333], [3.729, 0.481, 1.256], [0.731, 0.387, 0.998], [6.015, 0.395, 2.758], [3.652, 6.954, 5.732], [0.563, 0.693, 5.405], [4.493, 5.682, 10.139], [10.013, 2.598, 3.296], [6.87, 3.029, 3.114], [4.374, 3.333, 1.307], [9.017, 8.558, 4.91], [6.902, 3.098, 0.009], [7.727, 3.688, 6.948], [0.309, 6.449, 9.27]], "B": [[3.653, 4.804, 7.787], [4.631, 9.341, 4.663], [9.085, 3.572, 9.124], [0.703, 6.865, 6.421], [8.396, 4.733, 1.914], [1.554, 6.401, 1.704], [1.87, 4.092, 2.737], [8.617, 9.616, 2.05]], "O": [[3.69, 1.135, 7.806], [1.813, 7.103, 5.629], [5.198, 3.884, 9.955], [4.587, 7.813, 6.944], [8.404, 10.193, 8.932], [6.058, 4.442, 3.67], [2.308, 9.709, 0.981], [9.744, 7.324, 6.047], [0.714, 0.811, 9.556], [5.608, 9.242, 3.733], [0.849, 6.101, 7.558], [3.306, 5.524, 8.881], [6.024, 2.577, 1.658], [6.245, 7.041, 2.191], [5.281, 9.902, 1.05], [9.485, 1.711, 4.74], [0.588, 1.487, 2.27], [2.801, 9.049, 8.544], [7.738, 7.111, 4.733], [8.966, 6.847, 9.919], [4.392, 6.054, 4.4], [0.505, 9.333, 4.584], [8.543, 3.481, 2.637], [8.179, 9.78, 5.706], [8.87, 5.853, 2.451], [0.361, 0.436, 7.136], [1.665, 3.406, 6.875], [4.072, 7.506, 0.463], [10.11, 4.602, 9.204], [3.467, 8.494, 4.536], [7.508, 6.906, 7.71], [9.633, 9.47, 1.08], [3.034, 3.293, 2.672], [0.326, 8.396, 8.957], [1.694, 5.052, 1.77], [4.156, 0.992, 2.889], [4.363, 5.133, 1.567], [9.445, 2.851, 7.864], [1.474, 6.889, 0.362], [6.594, 4.888, 6.217], [5.943, 6.561, 9.549], [6.175, 1.648, 9.398], [4.039, 3.481, 7.809], [8.655, 8.64, 3.046], [8.72, 2.544, 10.039], [7.24, 8.664, 0.156], [4.158, 3.012, 5.216], [3.642, 1.97, 0.331], [9.092, 4.756, 6.394], [2.189, 1.376, 5.162], [7.668, 0.285, 1.974], [7.217, 2.124, 6.605], [4.642, 10.131, 5.754], [7.579, 4.712, 0.809], [0.941, 3.818, 3.658], [1.576, 7.272, 2.722], [7.678, 4.218, 8.718], [6.733, 1.557, 3.986], [5.662, 9.337, 8.496], [3.84, 5.358, 6.554]]}}, "run_times": ["melt and quench on the learned potential PET-MAD-S 1.6, 6 runs (100 atoms): 6,317 to 7,659 s each on 4 vCPUs (AMD EPYC).", "r²SCAN+rVV10 relaxation in VASP, 6 runs (100 atoms): 171 to 390 s each on 16 vCPUs (AMD EPYC, Intel Xeon).", "r²SCAN response to a field in VASP, 4 runs (100 atoms): 382 to 1,039 s each on 16 vCPUs (AMD EPYC, Intel Xeon).", "r²SCAN+rVV10 force constants in VASP, 4 runs (100 atoms): 320 to 530 s each on 16 vCPUs (AMD EPYC, Intel Xeon).", "r²SCAN+rVV10 elastic constants in VASP, 6 runs (100 atoms): 412 to 777 s each on 16 vCPUs (AMD EPYC, Intel Xeon).", "HSE06 levels in VASP, 4 runs (100 atoms): 84 to 112 s each on 16 vCPUs (AMD EPYC, Intel Xeon).", "r²SCAN optical spectrum in VASP, 4 runs (100 atoms): 263 to 402 s each on 16 vCPUs (AMD EPYC, Intel Xeon)."]}